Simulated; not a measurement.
{"formula": "HfZr2Ru5B2", "space_group": "P4/mbm", "property": "relaxed structure and formation energy", "method": {"name": "r²SCAN", "program": "dft", "known_error": "On alloys and other crystals with few anions or none in our tests, it missed measured formation enthalpies by 0.05 eV per atom and volumes by 1.5% on average. Its competing phases and elements may have used any of our builds. Put on one zero, their energies agreed within 0.13 meV per atom in nine of ten, but about one magnetic run in fifty ended in another state."}, "notes": ["A learned potential took the relaxation's first steps, and DFT finished it. No distortion of lower symmetry was looked for, except any that an order of spins or orbitals brings, so the crystal may be unstable against one.", "The values with spin–orbit coupling rest on a further run, with no atom moved. All the others leave it out.", "The hull is built from a list of measured and predicted phases of these elements, in the same method. Most of those were relaxed by a learned potential and then loosely by DFT, which in a few left the potential's cell as it was.", "In our tests the cohesive energies of 22 transition metals missed by 0.4 eV per atom on average, and a compound carries its elements' errors in proportion.", "The states at the Fermi level are averaged over about 0.1 eV.", "A label such as Ru1 counts that element's sites, in the structure's order.", "Our list of phases has no other structure of this formula, so none was compared."], "structure": {"cell": {"a": 9.483, "c": 3.122}, "sites": [["Hf", "2a", 0, 0, 0], ["Zr", "4g", 0.175, 0.675, 0], ["Ru", "2c", 0, 0.5, 0.5], ["Ru", "8j", 0.0727, 0.2206, 0.5], ["B", "4g", 0.3781, 0.8781, 0]], "relaxed_in": "r²SCAN", "before_relaxation": {"source": "a calculated one from the Alexandria database", "space_group": "P4/mbm", "cell": {"a": 9.559, "c": 3.134}, "sites": [["Hf", "2a", 0, 0, 0], ["Zr", "4g", 0.1755, 0.6755, 0], ["Ru", "2c", 0, 0.5, 0.5], ["Ru", "8j", 0.0718, 0.2206, 0.5], ["B", "4g", 0.3784, 0.8784, 0]]}}, "values": {"formation_energy_eV_per_atom": -0.711, "energy_above_hull_meV_per_atom": 0, "cohesive_energy_eV_per_atom": 6.87, "band_gap_eV": 0.0, "states_at_fermi_level_per_eV_per_atom": 0.54, "unenhanced_sommerfeld_coefficient_mJ_per_K2_per_mol_of_atoms": 1.28, "density_g_per_cm3": 10.5, "volume_Å3_per_atom": 14.04, "magnetic_order": "none", "formation_energy_with_spin_orbit_eV_per_atom": -0.714, "band_gap_with_spin_orbit_eV": 0.0, "states_at_fermi_level_with_spin_orbit_per_eV_per_atom": 0.54, "dimensions_of_bonding": 3, "is_polar": false, "nearest_neighbours_Å": {"Ru–B": 2.21, "Hf–Ru": 2.7, "Zr–B": 2.72}, "neighbours": {"Hf": "8 Ru at 2.70 Å, 2 Hf at 3.12 Å and 4 Zr at 3.50 Å", "Zr": "3 B (1 at 2.72 and 2 at 2.86 Å), 10 Ru (2 at 2.82, 4 at 2.89 and 4 at 2.99 Å), 2 Zr at 3.12 Å and 2 Hf at 3.50 Å", "Ru1": "4 B at 2.26 Å, 6 Ru (4 at 2.74 and 2 at 3.12 Å) and 4 Zr at 2.82 Å", "Ru2": "2 B at 2.21 Å (90° apart), 2 Hf at 2.70 Å, 6 Ru (1 at 2.74, 1 at 2.77 and 4 at 3.12 Å) and 4 Zr (2 at 2.89 and 2 at 2.99 Å)", "B": "6 Ru (4 at 2.21 and 2 at 2.26 Å) and 3 Zr (1 at 2.72 and 2 at 2.86 Å)"}, "lowest_mixture_of_other_formulas": [{"formula": "Zr3Ru5B2", "space_group": "P4/mbm", "share_of_atoms": 0.667, "formation_energy_eV_per_atom": -0.678, "structure_is_from": "Alexandria"}, {"formula": "Hf3Ru5B2", "space_group": "P4/mbm", "share_of_atoms": 0.333, "formation_energy_eV_per_atom": -0.73, "structure_is_by_analogy": true}], "energy_above_that_mixture_meV_per_atom": -16}, "notes_on_the_results": {"notes": ["The formation energy is relative to hcp Hf, ω-Zr (lower in r²SCAN than its usual form), hcp Ru and α-rhombohedral B.", "The relaxed crystal is itself among the listed phases, one from Alexandria.", "No lower state came from starting with parallel or opposed spins."]}, "run_times": {"relaxation_and_ground_state": ["The learned potential PET-MAD, first guess at the structure, which DFT may not use (20 atoms): 12 s on 4 vCPUs (Intel Xeon).", "r²SCAN single point, 5 runs (20 atoms): from 21 s (108 k-points, light settings) to 41 s (108 k-points, spin-polarised, light settings) on 4 vCPUs (Intel Xeon), summing to 2.7 min.", "r²SCAN single point, 7 runs: from 12 s (20 atoms, 324 k-points) to 38 s (40 atoms, 54 k-points, spin-polarised, light settings) on 16 vCPUs (Intel Xeon), summing to 2.5 min.", "r²SCAN relaxation (20 atoms, 144 k-points, 5 steps): 30 s on 16 vCPUs (Intel Xeon).", "r²SCAN single point with band energies (20 atoms, 162 k-points, bands at 108 k-points): 23 s on 16 vCPUs (Intel Xeon).", "r²SCAN single point with density of states (20 atoms, 81 k-points, 648-point k-mesh for the density of states): 27 s on 16 vCPUs (Intel Xeon).", "r²SCAN+SOC single point with density of states (20 atoms, 81 k-points, 648-point k-mesh for the density of states): 65 s on 16 vCPUs (Intel Xeon).", "Together these used 89 vCPU-minutes."]}}